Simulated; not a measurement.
{"material": "amorphous SiO₂/largely crystalline HfO₂ with an oxide layer of 75% Ca and 25% Nb", "family": "dipole layers between amorphous silica and largely crystalline hafnia", "design": {"dopant": "Nb", "codopant": "Ca", "share": 75}, "added_cations_1e14_per_cm2": {"Ca": 5.44, "Nb": 1.81}, "method": "Learned potentials made this structure. NEP89 quenched the two films, and PET-MAD relaxed them, and then, with every mass set to 25 u, melted the middle of the stack at 5000 K, held it at 3200 K for 4.5 ps, cooled it to 1400 K in 9 ps and then to 100 K, and relaxed it. r²SCAN at 500 eV (PAW, Γ point, dipole correction) then relaxed it for up to 12 steps, towards 0.12 eV/Å. Atoms tagged 0 stayed where the potentials put them, and those tagged 2 moved as one body. The undoped stacks' and crystalline oxides' values were calculated beforehand in the DFT code, with the same PAW files. A threshold shift is the vacuum step of a blank, which is the same stack with a layer of HfO₂, less this stack's.", "check_against_measurements": "This method missed its check: for six elements, differences between mean shifts were 0.32 V off, where 0.25 was allowed and predicting no change gives 0.44. That supports a large change's direction, and not its size. The other quantities are unchecked. No measured shift was compared for Ca. No measured shift was compared for Nb.", "limits": "There is no silicon channel, gate metal or fixed charge, and the layer was put at the interface by hand. The potentials have no explicit long-range electrostatics. PET-MAD's energies favour large dipoles more than r²SCAN's do, so it probably exaggerates differences between layers. The slab's free faces can set its gap. The melt's height is fixed by an assumed volume for each oxide, which the added thickness mostly repeats.", "note": "This is one small glass. Its step scatters from glass to glass by 0.6 to 1.2 V, depending on the layer, so only the mean of many is a prediction. A state's shares are as the DFT code divides it among the atoms, and another division would give other shares.", "zero_of_the_shifts": "The blank only adds HfO₂ to HfO₂, which should shift nothing, yet its vacuum step lies 0.26 ± 0.05 V from that of the stack with no layer, for an unknown cause. So the zero of these shifts is unsure by about that much, and those from the blank were mostly more negative than the measured ones.", "threshold_shift_of_all_cells_V": {"mean": -0.777, "standard_error": 0.077, "cells": 128, "mean_from_the_stack_with_no_layer": -0.513}, "r2SCAN": {"vacuum_step_hafnia_less_silica_eV": 0.461, "slab_gap_eV": 3.591, "highest_filled_state_shares": {"Si": 0.0, "O": 0.95, "Hf": 0.04, "Ca": 0.0, "Nb": 0.0}, "lowest_empty_state_shares": {"Si": 0.01, "O": 0.34, "Hf": 0.03, "Ca": 0.01, "Nb": 0.61}, "threshold_shift_V": -1.082, "largest_force_left_eV_per_angstrom": 0.077, "dopants": {"Ca": {"effective_coordination_number": 4.54, "oxygen_bond_angstrom": 2.317, "share_of_its_oxygens_on_Si": 0.6, "share_of_its_oxygens_on_Hf": 0.48}, "Nb": {"effective_coordination_number": 4.36, "oxygen_bond_angstrom": 1.902, "share_of_its_oxygens_on_Si": 0.5, "share_of_its_oxygens_on_Hf": 0.4}}, "Si_O_Si_bridges": 41, "oxygens_on_one_Si": 14, "O_O_bonds": 0}, "structure_from_the_learned_potentials": {"cell_angstrom": [10.5, 10.5, 29.0], "elements": "Si O O Si Si O O O O Si O O O Si O Si O Si O O O O Si O Si Si Si Si O O Si O O O Si Si Si Si O O O O Si O O O Si O O O O O O O O Si O O O O O O O O O Si O Si O Si O Si O O O Hf O O Hf O Hf Hf Hf O O Hf Hf O Hf O O O Hf O Hf O O O O O Hf Hf O O Hf O Hf O O O O O O Hf Hf O O Hf O O O O O Hf O Hf O O O Hf O Hf O O O Hf Hf O O Hf O O O O Ca Ca Nb Ca Nb Ca O O Ca O O O O Ca O O O O O", "tags": "0111101011101010110111000111001100110100100001010011111111011110001000012122112121212112222112111121222122111121111221221211222222122112121121211111111111111111111", "positions_angstrom": [[6.169, 8.598, 8.455], [2.857, 1.403, 11.743], [9.756, 3.186, 9.691], [9.647, 10.082, 10.901], [9.648, 5.447, 15.084], [3.147, 6.063, 6.695], [3.813, 5.439, 10.093], [7.966, 6.501, 5.952], [5.553, 8.136, 9.932], [6.072, 8.884, 14.073], [9.504, 5.18, 11.402], [3.481, 0.656, 8.115], [9.744, 4.056, 14.336], [1.668, 5.991, 7.386], [4.141, 6.112, 18.032], [1.436, 3.488, 6.086], [2.626, 9.348, 11.735], [1.902, 0.202, 12.22], [7.749, 8.847, 8.646], [8.017, 2.44, 12.967], [5.026, 1.185, 10.183], [1.807, 6.821, 11.39], [9.06, 3.06, 6.432], [9.16, 4.525, 7.076], [2.323, 1.757, 8.303], [10.459, 3.98, 11.025], [5.087, 4.62, 10.724], [2.248, 5.804, 10.221], [2.502, 4.258, 5.073], [5.231, 5.897, 5.295], [8.759, 7.861, 9.393], [8.642, 6.57, 14.493], [0.892, 1.212, 8.824], [1.892, 6.64, 8.865], [5.675, 7.39, 11.414], [9.5, 2.735, 13.426], [6.396, 6.218, 6.439], [2.697, 7.834, 12.264], [6.425, 4.864, 7.376], [9.197, 1.808, 7.465], [5.273, 0.252, 16.664], [5.918, 7.503, 7.295], [6.14, 3.351, 6.8], [2.119, 2.193, 6.75], [5.834, 2.175, 7.869], [3.018, 2.71, 9.426], [3.899, 4.96, 5.723], [4.212, 7.427, 12.091], [10.445, 3.09, 5.492], [4.702, 3.563, 6.05], [0.61, 6.145, 15.228], [6.1, 3.864, 9.801], [1.402, 4.461, 10.48], [0.096, 2.88, 12.206], [6.514, 8.093, 12.659], [3.818, 2.203, 10.761], [4.393, 3.427, 11.641], [9.008, 0.691, 9.862], [7.493, 2.953, 5.917], [9.975, 1.485, 14.381], [7.916, 7.093, 10.491], [9.987, 8.708, 10.042], [9.498, 0.097, 16.624], [9.209, 6.753, 8.283], [0.376, 6.528, 6.465], [5.028, 0.92, 8.534], [0.487, 0.227, 11.482], [9.854, 1.72, 8.948], [5.696, 10.062, 8.034], [9.309, 6.097, 6.835], [1.32, 4.409, 7.446], [1.279, 7.607, 15.105], [7.381, 10.152, 22.109], [3.458, 0.599, 18.856], [2.128, 2.417, 23.875], [5.632, 3.788, 22.399], [9.099, 6.237, 20.073], [4.151, 3.486, 18.211], [3.883, 6.372, 23.502], [9.083, 1.03, 20.05], [2.131, 3.787, 22.402], [7.708, 7.103, 16.376], [9.131, 9.038, 22.402], [5.648, 3.581, 20.304], [5.634, 5.226, 23.925], [7.382, 2.095, 19.77], [0.447, 7.226, 19.767], [7.38, 7.626, 21.918], [0.383, 6.373, 23.502], [0.378, 7.625, 21.918], [9.131, 7.668, 23.875], [0.109, 8.749, 14.915], [2.076, 9.654, 18.244], [5.633, 10.477, 23.925], [3.939, 2.318, 19.788], [5.848, 10.466, 13.748], [0.288, 5.929, 18.262], [9.094, 3.542, 20.276], [2.128, 7.667, 23.877], [3.986, 8.638, 18.124], [2.13, 9.037, 22.403], [7.383, 6.373, 23.501], [3.876, 7.625, 21.919], [9.06, 8.789, 20.28], [0.381, 1.124, 23.5], [0.381, 10.151, 22.111], [0.259, 2.254, 19.784], [5.728, 8.796, 20.141], [1.838, 0.276, 16.423], [8.907, 5.308, 16.514], [0.377, 2.375, 21.915], [7.333, 6.03, 18.235], [1.828, 0.249, 13.819], [9.16, 4.788, 18.549], [7.424, 7.418, 19.797], [9.131, 10.476, 23.925], [3.875, 2.375, 21.916], [5.701, 4.765, 18.649], [0.383, 4.902, 22.112], [2.132, 10.476, 23.926], [2.248, 6.228, 19.921], [5.629, 2.418, 23.871], [2.189, 8.778, 20.16], [3.904, 7.34, 19.794], [2.134, 5.225, 23.927], [3.882, 1.124, 23.5], [9.128, 2.418, 23.871], [3.882, 4.901, 22.112], [5.629, 7.668, 23.873], [9.132, 3.789, 22.4], [7.326, 3.471, 18.283], [7.382, 1.124, 23.498], [3.881, 10.151, 22.112], [7.373, 0.516, 18.313], [0.085, 3.331, 18.15], [5.631, 9.039, 22.401], [5.378, 10.221, 18.554], [7.377, 2.377, 21.915], [5.641, 6.232, 20.092], [9.248, 10.03, 18.664], [9.132, 5.227, 23.925], [0.303, 8.609, 18.26], [7.382, 4.904, 22.109], [4.684, 8.378, 14.795], [3.806, 0.007, 15.065], [8.861, 7.395, 12.466], [0.348, 0.113, 15.337], [7.305, 0.534, 15.913], [4.107, 6.992, 16.249], [7.958, 4.926, 9.77], [5.613, 1.113, 20.018], [2.271, 8.05, 16.32], [2.122, 4.69, 18.127], [5.972, 5.782, 11.467], [3.293, 5.658, 15.529], [5.94, 6.419, 16.055], [2.131, 7.717, 13.745], [6.941, 0.88, 11.95], [2.102, 3.183, 20.178], [8.58, 9.757, 12.019], [7.284, 8.774, 15.155], [0.701, 0.518, 18.904], [7.844, 8.452, 17.963]]}, "structure_after_r2SCAN": {"cell_angstrom": [10.5, 10.5, 29.0], "elements": "Si O O Si Si O O O O Si O O O Si O Si O Si O O O O Si O Si Si Si Si O O Si O O O Si Si Si Si O O O O Si O O O Si O O O O O O O O Si O O O O O O O O O Si O Si O Si O Si O O O Hf O O Hf O Hf Hf Hf O O Hf Hf O Hf O O O Hf O Hf O O O O O Hf Hf O O Hf O Hf O O O O O O Hf Hf O O Hf O O O O O Hf O Hf O O O Hf O Hf O O O Hf Hf O O Hf O O O O Ca Ca Nb Ca Nb Ca O O Ca O O O O Ca O O O O O", "tags": "0111101011101010110111000111001100110100100001010011111111011110001000012122112121212112222112111121222122111121111221221211222222122112121121211111111111111111111", "positions_angstrom": [[6.169, 8.598, 8.455], [2.882, 1.38, 11.706], [9.77, 3.184, 9.694], [9.712, 10.055, 10.895], [9.794, 5.34, 15.08], [3.147, 6.063, 6.695], [3.843, 5.436, 10.05], [7.966, 6.501, 5.952], [5.595, 8.125, 9.932], [6.201, 8.829, 14.106], [9.559, 5.155, 11.443], [3.481, 0.656, 8.115], [9.862, 3.917, 14.377], [1.668, 5.991, 7.386], [4.332, 6.014, 18.058], [1.436, 3.488, 6.086], [2.736, 9.308, 11.719], [1.992, 0.146, 12.219], [7.749, 8.847, 8.646], [8.128, 2.398, 12.905], [5.04, 1.183, 10.175], [1.884, 6.812, 11.395], [9.06, 3.06, 6.432], [9.16, 4.525, 7.076], [2.323, 1.757, 8.303], [10.503, 3.954, 11.034], [5.104, 4.607, 10.689], [2.278, 5.8, 10.212], [2.502, 4.258, 5.073], [5.231, 5.897, 5.295], [8.771, 7.87, 9.391], [8.771, 6.445, 14.487], [0.892, 1.212, 8.824], [1.892, 6.64, 8.865], [5.789, 7.363, 11.406], [9.607, 2.63, 13.417], [6.396, 6.218, 6.439], [2.816, 7.798, 12.265], [6.425, 4.864, 7.376], [9.197, 1.808, 7.465], [5.479, 0.167, 16.68], [5.918, 7.503, 7.295], [6.14, 3.351, 6.8], [2.119, 2.193, 6.75], [5.834, 2.175, 7.869], [3.035, 2.717, 9.405], [3.899, 4.96, 5.723], [4.318, 7.369, 12.069], [10.445, 3.09, 5.492], [4.702, 3.563, 6.05], [0.763, 6.041, 15.155], [6.109, 3.836, 9.77], [1.425, 4.461, 10.455], [0.188, 2.834, 12.183], [6.614, 8.033, 12.673], [3.832, 2.203, 10.746], [4.398, 3.437, 11.618], [9.05, 0.677, 9.878], [7.493, 2.953, 5.917], [10.05, 1.336, 14.324], [7.955, 7.111, 10.52], [10.026, 8.709, 9.985], [9.684, 0.034, 16.645], [9.209, 6.753, 8.283], [0.376, 6.528, 6.465], [5.028, 0.92, 8.534], [0.567, 0.148, 11.488], [9.854, 1.72, 8.948], [5.696, 10.062, 8.034], [9.309, 6.097, 6.835], [1.32, 4.409, 7.446], [1.436, 7.509, 15.11], [7.596, 10.065, 22.132], [3.67, 0.513, 18.864], [2.342, 2.329, 23.897], [5.846, 3.7, 22.422], [9.294, 6.152, 20.087], [4.381, 3.375, 18.218], [4.098, 6.284, 23.525], [9.294, 0.953, 20.078], [2.346, 3.699, 22.424], [7.884, 7.029, 16.399], [9.345, 8.951, 22.425], [5.857, 3.492, 20.321], [5.848, 5.139, 23.948], [7.59, 2.014, 19.799], [0.646, 7.142, 19.795], [7.594, 7.539, 21.94], [0.598, 6.286, 23.525], [0.593, 7.538, 21.94], [9.346, 7.58, 23.898], [0.261, 8.656, 14.928], [2.272, 9.58, 18.283], [5.847, 10.389, 23.948], [4.152, 2.225, 19.812], [5.984, 10.406, 13.754], [0.499, 5.845, 18.288], [9.305, 3.462, 20.293], [2.343, 7.579, 23.9], [4.183, 8.539, 18.107], [2.345, 8.95, 22.426], [7.597, 6.285, 23.524], [4.09, 7.538, 21.941], [9.261, 8.705, 20.297], [0.596, 1.036, 23.522], [0.596, 10.063, 22.134], [0.466, 2.179, 19.811], [5.929, 8.708, 20.145], [1.996, 0.172, 16.414], [9.107, 5.242, 16.533], [0.592, 2.287, 21.938], [7.52, 5.959, 18.242], [1.958, 0.187, 13.816], [9.366, 4.708, 18.571], [7.624, 7.334, 19.818], [9.346, 10.389, 23.948], [4.089, 2.287, 21.939], [5.906, 4.674, 18.674], [0.597, 4.815, 22.135], [2.346, 10.388, 23.949], [2.454, 6.152, 19.949], [5.843, 2.33, 23.894], [2.41, 8.704, 20.175], [4.11, 7.254, 19.818], [2.348, 5.137, 23.95], [4.096, 1.036, 23.523], [9.343, 2.33, 23.894], [4.096, 4.814, 22.135], [5.843, 7.58, 23.896], [9.346, 3.701, 22.422], [7.536, 3.392, 18.304], [7.596, 1.037, 23.521], [4.095, 10.063, 22.135], [7.576, 0.439, 18.342], [0.277, 3.241, 18.168], [5.845, 8.951, 22.424], [5.587, 10.134, 18.577], [7.591, 2.29, 21.938], [5.844, 6.14, 20.116], [9.454, 9.957, 18.699], [9.347, 5.139, 23.948], [0.506, 8.529, 18.292], [7.597, 4.816, 22.132], [4.816, 8.337, 14.819], [3.978, 0.005, 15.116], [8.948, 7.366, 12.515], [0.501, 0.021, 15.343], [7.502, 0.473, 15.956], [4.271, 6.92, 16.293], [7.961, 4.924, 9.887], [5.821, 1.021, 20.038], [2.414, 7.919, 16.336], [2.328, 4.595, 18.159], [6.046, 5.742, 11.406], [3.488, 5.582, 15.538], [6.112, 6.389, 16.068], [2.287, 7.657, 13.752], [7.014, 0.822, 11.969], [2.316, 3.095, 20.185], [8.65, 9.704, 12.007], [7.451, 8.7, 15.139], [0.909, 0.448, 18.917], [8.042, 8.383, 17.968]]}, "run_times": ["melt and quench of 2 cells with the learned potential PET-MAD, 64 runs (163 atoms): 3,437 to 7,328 s each on 4 vCPUs (AMD EPYC).", "r²SCAN relaxation, 128 runs (163 atoms): 124 to 927 s each on 16 vCPUs (AMD EPYC, Intel Xeon).", "HSE06 single point, 4 runs (163 atoms): 582 to 1,084 s each on 16 vCPUs (AMD EPYC, Intel Xeon)."]}